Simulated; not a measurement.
{"formula": "Mg10Ag3Au3", "space_group": "P-62m", "property": "orbital make-up of the electronic states", "method": {"name": "r²SCAN, with Löwdin's projections of the states", "program": "our DFT code", "known_error": "In our tests on 61 crystals, our DFT code and VASP agreed within 0.05 eV on a centre and 1 point on a share nine times in ten, but another choice of orbitals often changes a share by 10 to 60% of itself, and typically moves a centre by 0.1 eV, or by 0.3 for an early metal's d and 0.7 for a metal's p."}, "notes": ["Our DFT code projects the states on free atoms' orbitals, made orthogonal by Löwdin's method, and our own script averages over energy, so counts and shares are approximate.", "A shell's centre is the mean energy of the middle 80% of its filled states, over all its element's atoms, and its marks are the means around their 10% and 90% points. Its count includes its share of the bonds, so a formally empty shell has one too.", "Energies are from the Fermi level, and states are counted down to −12 eV. A shell may have gaps between its marks, so its centre is a mean and needn't be a level. Weight in a distant band can pull a mark far out, and the centre too.", "Densities of states are of both spins, and are converged to about 5%, except beside narrow peaks and in dips. Those at the Fermi level are averaged over about 0.1 eV, so beside a steep edge they take in its tail.", "These states are calculated without spin–orbit coupling, which would split Au 5d."], "caution": "Some of these results are doubtful; see the notes after them.", "values": {"filled_shells": {"Ag 4d": {"electrons_per_atom": 9.9, "centre_eV": -5.47, "lower_mark_eV": -5.9, "upper_mark_eV": -4.7}, "Au 5d": {"electrons_per_atom": 9.8, "centre_eV": -5.08, "lower_mark_eV": -5.8, "upper_mark_eV": -4.4}}, "states_at_the_fermi_level_per_eV_per_atom": 0.29, "mean_states_per_eV_per_atom_in_ranges_from_the_fermi_level": {"−1.5 to 0 eV": 0.33, "−0.3 to 0 eV": 0.34, "0 to 0.3 eV": 0.29, "0 to 1.5 eV": 0.27}, "shares_at_the_fermi_level_percent": {"Au 5d": 2, "Ag 4d": 1, "the rest": 97}, "states_at_the_fermi_level_per_eV_per_atom_of_its_element": {"Ag 4d": 0.019, "Au 5d": 0.03}}, "structure": {"cell": {"a": 8.008, "c": 5.576}, "sites": [["Mg", "3f", 0.2479, 0, 0], ["Mg", "3g", 0.7471, 0, 0.5], ["Mg", "4h", "1/3", "2/3", 0.2534], ["Ag", "3f", 0.6035, 0, 0], ["Au", "3g", 0.391, 0, 0.5]], "relaxed_in": "r²SCAN", "starting_structure": "a calculated one from the Alexandria database"}, "ground_state": {"method": "r²SCAN", "program": "our DFT code", "energy_above_hull_meV_per_atom": 44, "magnetic_order": "none"}, "notes_on_the_results": {"notes": ["Within 1.5 eV of the Fermi level the density of states, per eV and atom and averaged over about 0.1 eV, is highest (0.41) at −0.45 eV. Within 1.5 eV of the Fermi level it is lowest (0.21) at +1.35 eV.", "The rest of the states lies in shells that aren't named, such as most elements' outer s, or in no orbital, as between the atoms. At the Fermi level it is so large that the named shells are a poor description. Most metals' empty p shells aren't projected on, so their neighbours' counts and shares take in part of that weight."]}, "run_times": {"this_property": ["Our DFT code, r²SCAN single point with density of states (16 atoms, 175 k-points, 1,200-point k-mesh for the density of states): 65 s on 16 vCPUs (Intel Xeon)."]}}